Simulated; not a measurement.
{"formula": "BaTiO3", "space_group": "P4mm", "property": "a dopant's or impurity's charge states, levels and formation energy", "of": {"defect": "Ag on Ti's site"}, "series": ["Guests on Ti's site in BaTiO3 (P4mm)", "Ag on Ti's site in different crystals"], "results": {"r²SCAN": {"method": {"name": "r²SCAN supercell at one k-point, searched from several starting structures in PBEsol, with more supplied afterwards, corrected for its size, and set against HSE06's band edges, with the energies of the states that are stable or nearly so from a larger supercell of 130 atoms", "program": "VASP 6.6.1 for the supercells and the alignment of the band edges, and our DFT code for the host's permittivities, gap in HSE06 and competing phases, with our own scripts for the search, the relaxations and the size correction", "known_error": "As it's run here, against 33 measured levels of 4d and 5d metals on a site (21 in Si or Ge), this method was 0.18 eV off on average, or 14% of the gap (35% at worst), and mostly too high, where guessing mid-gap is 26% off. Any that it didn't find in the gap (5) count as at its edge. That passed our mark. The tests of the method as it's run here weren't blind: the calculation, and our rules for which values count, were refined after results on those cases had been seen, though nothing was fitted to them. Formation energies were checked only for 8 interstitial 3d metals in Si, and were 0.43 eV (16%) from measured ones on average, and mostly too low.", "formation_energies": "They are VASP's, all raised by 0.07 eV, which is our DFT code's difference from it on single points at a charge of −2, each with its own elements. That is because VASP's PAW files here are lighter."}, "values": {"host_band_gap_in_HSE06_eV": 3.31, "stable_charges": [1, 0, -1, -2, -3], "transition_levels": [{"charges": "+1/0", "above_valence_band_eV": 0.67, "below_conduction_band_eV": 2.64}, {"charges": "0/-1", "above_valence_band_eV": 0.86, "below_conduction_band_eV": 2.45}, {"charges": "-1/-2", "above_valence_band_eV": 1.32, "below_conduction_band_eV": 1.99}, {"charges": "-2/-3", "above_valence_band_eV": 1.97, "below_conduction_band_eV": 1.33}], "formation_energy_with_fermi_level_at_valence_band_top_eV": {"+1": 1.86, "0": 2.53, "-1": 3.39, "-2": 4.71, "-3": 6.68}, "formation_energy_with_fermi_level_in_mid_gap_eV": 1.4, "growth_for_these_energies": {"favours_the_defect": "most", "chemical_potentials_from_elements_at_0_K_eV": {"Ag": 0.0, "Ti": -8.88}, "in_equilibrium_with": ["elemental Ag", "O₂ gas at 1000 K and 1 bar", "solid Ba₂TiO₄ from the Materials Project"]}, "unpaired_electrons": {"+1": 0, "0": 1, "-1": null, "-2": 1, "-3": 0}}, "bader_charges": {"method": "Bader's partition of r²SCAN's density in our DFT code, on VASP's structures and spins, in units of e. They are usually much smaller than formal charges.", "by_the_cell's_charge": {"+1": {"guest": 1.51, "atom_that_it_replaces": 2.3, "nearest_neighbours": [{"element": "O", "count": 6, "mean_charge": -1.12, "in_the_perfect_crystal": -1.29}]}, "0": {"guest": 1.37, "atom_that_it_replaces": 2.3, "nearest_neighbours": [{"element": "O", "count": 6, "mean_charge": -1.16, "in_the_perfect_crystal": -1.29}]}, "−1": {"guest": 1.23, "atom_that_it_replaces": 2.3, "nearest_neighbours": [{"element": "O", "count": 6, "mean_charge": -1.2, "in_the_perfect_crystal": -1.29}]}, "−2": {"guest": 1.03, "atom_that_it_replaces": 2.3, "nearest_neighbours": [{"element": "O", "count": 6, "mean_charge": -1.23, "in_the_perfect_crystal": -1.29}]}, "−3": {"guest": 0.7, "atom_that_it_replaces": 2.3, "nearest_neighbours": [{"element": "O", "count": 6, "mean_charge": -1.24, "in_the_perfect_crystal": -1.29}]}}}, "second_code": {"method": "Our DFT code repeated the stable states in r²SCAN as single points on VASP's structures and spins, with its own PAW files and its own energies of the elements. It then searched each for a lower electronic state, with the spin free and the atoms held. The structures, the band edges, any change in a larger supercell and any hydrogen-like estimate are taken from the first calculation, so those aren't checked.", "levels_above_valence_band": {"(+1/0)": {"VASP_eV": 0.67, "dft_eV": 0.7, "difference_as_percent_of_the_gap": 1.0}, "(0/−1)": {"VASP_eV": 0.86, "dft_eV": 0.87, "difference_as_percent_of_the_gap": 0.2}, "(−1/−2)": {"VASP_eV": 1.32, "dft_eV": 1.31, "difference_as_percent_of_the_gap": -0.1}, "(−2/−3)": {"VASP_eV": 1.97, "dft_eV": 1.91, "difference_as_percent_of_the_gap": -2.0}}, "formation_energy_from_the_elements_in_mid_gap": {"VASP_eV": 10.21, "dft_eV": 10.28, "difference_as_percent": 0.7}, "search_by_charge": {"+1": "It found no state more than 0.05 eV lower.", "0": "It found no state more than 0.05 eV lower.", "−1": "It found no state more than 0.05 eV lower.", "−2": "It found no state more than 0.05 eV lower.", "−3": "It found no state more than 0.05 eV lower."}}, "g0w0": {"method": "Our DFT code ran G₀W₀ from r²SCAN, without spin–orbit coupling, on the host's own cell, with a k-mesh of 4×4×4, and on the defect's closed shells, with the supercell's 60 sites and one k-point. A closed shell's quasiparticle gives the level with the atoms held, and our own code corrects that for the cell's size, taking its charge as a point. VASP's energy of the relaxation that follows is added where an electron leaves, and subtracted where one arrives. A level that takes several electrons at once is the mean of its steps. These levels weren't converged in the cell's size or checked against measurements, and a d or f level can depend strongly on the functional from which G₀W₀ starts.", "host's_gap_eV": 3.32, "levels": {"(+1/0)": {"r²SCAN's_level_as_percent_of_HSE06's_gap": 20, "G₀W₀'s_level_above_its_valence_band_eV": 0.44, "as_percent_of_its_gap": 13, "steps": [{"from_charge": 1, "to_charge": 0, "G₀W₀'s_level_with_the_atoms_held_eV": 1.4, "r²SCAN's_relaxation_energy_eV": 0.86, "change_in_a_larger_supercell_eV": -0.11}]}, "(0/−1)": {"r²SCAN's_level_as_percent_of_HSE06's_gap": 26, "as_percent_of_its_gap": 13, "steps": [{"from_charge": -1, "to_charge": 0, "G₀W₀'s_level_with_the_atoms_held_eV": -0.12, "change_in_a_larger_supercell_eV": -0.01}]}, "(−1/−2)": {"r²SCAN's_level_as_percent_of_HSE06's_gap": 40, "G₀W₀'s_level_above_its_valence_band_eV": 1.05, "as_percent_of_its_gap": 32, "steps": [{"from_charge": -1, "to_charge": -2, "G₀W₀'s_level_with_the_atoms_held_eV": 1.99, "r²SCAN's_relaxation_energy_eV": 1.02, "change_in_a_larger_supercell_eV": 0.08}]}, "(−2/−3)": {"r²SCAN's_level_as_percent_of_HSE06's_gap": 60, "G₀W₀'s_level_above_its_valence_band_eV": 1.78, "as_percent_of_its_gap": 54, "steps": [{"from_charge": -3, "to_charge": -2, "G₀W₀'s_level_with_the_atoms_held_eV": 0.98, "r²SCAN's_relaxation_energy_eV": 0.77, "change_in_a_larger_supercell_eV": 0.02}]}}}}, "HSE06": {"method": {"name": "HSE06 supercell at one k-point, with the atoms relaxed from where r²SCAN left them after a search in PBEsol, and from the structures that were supplied afterwards, and corrected for its size, with r²SCAN's changes of energy in a larger supercell of 130 atoms", "program": "Our DFT code, after the semilocal runs in VASP 6.6.1, with our own scripts for the search, the relaxations and the size correction", "known_error": "As it's run here, against 33 measured levels of 4d and 5d metals on a site (21 in Si or Ge), this method was 0.12 eV off on average, or 10% of the gap (32% at worst), and mostly too high, where guessing mid-gap is 26% off. Any that it didn't find in the gap (6) count as at its edge. That passed our mark. The tests of the method as it's run here weren't blind: the calculation, and our rules for which values count, were refined after results on those cases had been seen, though nothing was fitted to them."}, "values": {"host_band_gap_eV": 3.35, "stable_charges": [1, -1, -2, -3], "transition_levels": [{"charges": "+1/-1", "above_valence_band_eV": 0.57, "below_conduction_band_eV": 2.78}, {"charges": "-1/-2", "above_valence_band_eV": 0.97, "below_conduction_band_eV": 2.37}, {"charges": "-2/-3", "above_valence_band_eV": 1.58, "below_conduction_band_eV": 1.76}], "capture_of_a_carrier": {"charge_before": -2, "captures": "electron", "zero_phonon_line_eV": 1.76, "relaxation_energy_eV": 1.1, "mean_phonon_energy_meV": 82, "huang_rhys_factor": 13.3, "classical_barrier_to_nonradiative_capture_eV": 0.1, "emission_peak_if_radiative_eV": null, "emission_width_at_300_K_eV": null}, "further_charges_may_be_stable": true}}, "DD-RSH-CAM": {"method": {"name": "DD-RSH-CAM supercell at one k-point, with the atoms relaxed from where r²SCAN left them after a search in PBEsol, and from the structures that were supplied afterwards, and corrected for its size, with r²SCAN's changes of energy in a larger supercell of 130 atoms", "program": "Our DFT code, after the semilocal runs in VASP 6.6.1, with our own scripts for the search, the relaxations and the size correction", "known_error": "As it's run here, against 31 measured levels of 4d and 5d metals on a site (21 in Si or Ge), this method was 0.17 eV off on average, or 13% of the gap (32% at worst), and mostly too high, where guessing mid-gap is 25% off. Any that it didn't find in the gap (6) count as at its edge. That passed our mark. It gave no value for 2 more. The tests of the method as it's run here weren't blind: the calculation, and our rules for which values count, were refined after results on those cases had been seen, though nothing was fitted to them."}, "values": {"stable_charges": null, "transition_levels": null}}}, "formation_energy_from_the_elements_in_mid_gap": {"about": "The guest comes from its element at 0 K, and any atom that it replaces returns to its own, so no compound limits their chemical potentials. The Fermi level is in the middle of HSE06's gap, and each method has its own lowest charge there. The elements have r²SCAN's structures and magnetic orders in each method, but for weak moments and moves worth under 0.05 eV, and any change that r²SCAN found in a larger supercell is added in each, unless the notes on HSE06 say otherwise. Unless it's noted otherwise, the r²SCAN and rev-vdW-DF2 values are VASP's, shifted by our DFT code's difference from it on single points in r²SCAN. The HSE06 value comes from the same code and supercells as its levels, with no dispersion forces. The rev-vdW-DF2 value comes from single points in VASP on r²SCAN's structures and spins, at each charge within 0.5 eV of the lowest in r²SCAN. HSE06's and rev-vdW-DF2's formation energies haven't been checked against measurements. The charge in mid-gap is −2 in r²SCAN, −3 in HSE06, −2 in rev-vdW-DF2. HSE06's value rests on elemental Ti, and a hybrid is poorly suited to a metal with partly filled d bands.", "r²SCAN": {"program": "VASP, shifted towards our DFT code", "charge": -2, "energy_eV": 10.28}, "HSE06": {"program": "our DFT code", "charge": -3, "energy_eV": 10.22, "by_charge_with_fermi_level_at_valence_band_top_eV": {"+1": 11.54, "−1": 12.68, "−2": 13.65, "−3": 15.24}}, "rev-vdW-DF2": {"program": "VASP, shifted towards our DFT code", "charge": -2, "energy_eV": 9.97}, "agreement": {"on_the_sign": "they agree", "spread_eV": 0.31, "spread_as_percent_of_the_mean_size": 3}}, "explaining_quantities": {"about": "These are for the first supercell, and the charges that came out stable, except those whose energy is only an estimate. Each functional relaxes from the last one's structure, and stops once it's predicted to gain under 8 meV more (16 in r²SCAN, after its first step), so distances may be a few hundredths of an Å off its own minimum, or still the last one's. One k-point can split bonds that should be equal, by as much as 6% for a soft centre in a narrow gap, and so a splitting of that size doesn't show a real distortion. A guest's move off its site may be false too. Orbitals are Kohn–Sham ones at the supercell's one k-point, which misses the band edges, and count from that functional's own valence-band top with no correction for the cell's charge, so they aren't transition levels. The nearest atoms needn't all be bonded.", "host_band_edges_on_r²SCAN's_structure_with_the_mean_potentials_aligned": {"r²SCAN": {"valence_band_top_eV": 0.0, "conduction_band_bottom_eV": 2.18}, "HSE06": {"valence_band_top_eV": -0.72, "conduction_band_bottom_eV": 2.58}}, "r²SCAN": {"moments_and_shares": "within VASP's atomic spheres", "nearest_atoms_of_the_replaced_atom_Å": {"O": [1.85, 1.99, 1.99, 1.99, 2.0, 2.27]}, "by_charge": {"+1": {"nearest_atoms_Å": {"O": [2.02, 2.02, 2.02, 2.03, 2.03, 2.11]}, "guest_off_its_site_Å": 0.14, "largest_move_of_a_host_atom_Å": 0.13, "the_cell's_moment_μB": 0, "highest_filled_orbital": {"eV": -0.21, "percent_on_the_guest": 0}, "lowest_empty_orbital": {"eV": 0.49, "percent_on_the_guest": 31}}, "0": {"nearest_atoms_Å": {"O": [2.01, 2.03, 2.04, 2.04, 2.21, 2.28]}, "guest_off_its_site_Å": 0.1, "largest_move_of_a_host_atom_Å": 0.26, "the_cell's_moment_μB": 1, "moment_on_the_guest_μB": 0.28, "highest_filled_orbital": {"eV": -0.27, "percent_on_the_guest": 0}, "lowest_empty_orbital": {"eV": 0.45, "percent_on_the_guest": 31}}, "-1": {"is_settled": false, "nearest_atoms_Å": {"O": [2.02, 2.02, 2.05, 2.06, 2.37, 2.37]}, "guest_off_its_site_Å": 0.11, "largest_move_of_a_host_atom_Å": 0.42, "the_cell's_moment_μB": 0, "highest_filled_orbital": {"eV": -0.03, "percent_on_the_guest": 31}, "lowest_empty_orbital": {"eV": 0.91, "percent_on_the_guest": 39}}, "-2": {"nearest_atoms_Å": {"O": [2.13, 2.13, 2.14, 2.14, 2.34, 2.36]}, "guest_off_its_site_Å": 0.1, "largest_move_of_a_host_atom_Å": 0.39, "the_cell's_moment_μB": 1, "moment_on_the_guest_μB": 0.47, "highest_filled_orbital": {"eV": 0.3, "percent_on_the_guest": 43}, "lowest_empty_orbital": {"eV": 1.21, "percent_on_the_guest": 48}}, "-3": {"nearest_atoms_Å": {"O": [2.23, 2.23, 2.24, 2.25, 2.26, 2.43]}, "guest_off_its_site_Å": 0.01, "largest_move_of_a_host_atom_Å": 0.4, "the_cell's_moment_μB": 0, "highest_filled_orbital": {"eV": 1.18, "percent_on_the_guest": 57}, "lowest_empty_orbital": {"eV": 2.78, "percent_on_the_guest": 0}}}}, "HSE06": {"moments_and_shares": "Hirshfeld's and Voronoi's, in our DFT code", "nearest_atoms_of_the_replaced_atom_Å": {"O": [1.8, 1.98, 1.99, 2.0, 2.0]}, "by_charge": {"+1": {"nearest_atoms_Å": {"O": [1.96, 2.02, 2.02, 2.08, 2.38]}, "guest_off_its_site_Å": 0.25, "largest_move_of_a_host_atom_Å": 1.26, "the_cell's_moment_μB": 0, "highest_filled_orbital": {"eV": -0.24, "percent_on_the_guest": 0}, "lowest_empty_orbital": {"eV": 2.15, "percent_on_the_guest": 37}}, "-1": {"nearest_atoms_Å": {"O": [2.01, 2.01, 2.04, 2.04, 2.39, 2.4]}, "guest_off_its_site_Å": 0.13, "largest_move_of_a_host_atom_Å": 0.47, "the_cell's_moment_μB": 0, "highest_filled_orbital": {"eV": -0.3, "percent_on_the_guest": 18}, "lowest_empty_orbital": {"eV": 2.0, "percent_on_the_guest": 38}}, "-2": {"nearest_atoms_Å": {"O": [2.13, 2.13, 2.15, 2.15, 2.35, 2.37]}, "guest_off_its_site_Å": 0.12, "the_cell's_moment_μB": 1, "moment_on_the_guest_μB": 0.52, "highest_filled_orbital": {"eV": 0.0, "percent_on_the_guest": 28}, "lowest_empty_orbital": {"eV": 2.32, "percent_on_the_guest": 50}}, "-3": {"nearest_atoms_Å": {"O": [2.25, 2.26, 2.27, 2.27, 2.27, 2.44]}, "guest_off_its_site_Å": 0.02, "largest_move_of_a_host_atom_Å": 0.45, "the_cell's_moment_μB": 0, "highest_filled_orbital": {"eV": 0.85, "percent_on_the_guest": 52}, "lowest_empty_orbital": {"eV": 3.98, "percent_on_the_guest": 0}}}}, "DD-RSH-CAM": {"moments_and_shares": "Hirshfeld's and Voronoi's, in our DFT code", "nearest_atoms_of_the_replaced_atom_Å": {"O": [1.78, 1.98, 1.99, 2.0, 2.01]}, "by_charge": {"+1": {"is_settled": false, "nearest_atoms_Å": {"O": [1.94, 2.03, 2.03, 2.08, 2.4]}, "guest_off_its_site_Å": 0.27, "largest_move_of_a_host_atom_Å": 1.21, "the_cell's_moment_μB": 0, "highest_filled_orbital": {"eV": -0.23, "percent_on_the_guest": 0}, "lowest_empty_orbital": {"eV": 2.96, "percent_on_the_guest": 37}}, "-2": {"is_settled": false, "nearest_atoms_Å": {"O": [2.14, 2.14, 2.16, 2.16, 2.36, 2.38]}, "guest_off_its_site_Å": 0.13, "largest_move_of_a_host_atom_Å": 0.45, "the_cell's_moment_μB": 1, "moment_on_the_guest_μB": 0.56, "highest_filled_orbital": {"eV": -0.21, "percent_on_the_guest": 24}, "lowest_empty_orbital": {"eV": 3.33, "percent_on_the_guest": 54}}, "-3": {"is_settled": false, "nearest_atoms_Å": {"O": [2.26, 2.27, 2.28, 2.29, 2.29, 2.44]}, "guest_off_its_site_Å": 0.03, "largest_move_of_a_host_atom_Å": 0.47, "the_cell's_moment_μB": 0, "highest_filled_orbital": {"eV": 0.56, "percent_on_the_guest": 48}, "lowest_empty_orbital": {"eV": 4.97, "percent_on_the_guest": 0}}}}}, "structure": {"host": {"relaxed_in": "r²SCAN", "relaxed_by": "our DFT code", "cell": {"a": 3.972, "c": 4.113}, "sites": [["Ba", "1a", 0, 0, 0], ["Ti", "1b", 0.5, 0.5, 0.4818], ["O", "1b", 0.5, 0.5, 0.0394], ["O", "2c", 0.5, 0, 0.5223]], "starting_structure": "a measured one from the Crystallography Open Database"}, "defect_in_r²SCAN": {"supercell_vectors_Å": [[-3.972, -7.944, -4.113], [3.972, -7.944, 4.113], [-7.944, 3.972, 4.113]], "the_16_nearest_atoms_from_the_guest_by_charge_Å": {"+1": [["O", -2.02, -0.03, 0.01], ["O", 0.01, -2.02, 0.01], ["O", -0.01, 2.02, 0.0], ["O", 0.01, -0.01, -2.03], ["O", 2.03, 0.03, -0.01], ["O", 0.0, 0.02, 2.11], ["Ba", 1.96, -1.97, 1.99], ["Ba", 1.97, 1.98, 1.99], ["Ba", -1.99, 1.98, 1.99], ["Ba", -1.99, -1.98, 2.01], ["Ba", -1.98, -1.95, -2.1], ["Ba", 1.97, 1.97, -2.11], ["Ba", 1.98, -1.97, -2.11], ["Ba", -1.99, 1.97, -2.1], ["Ti", 0.01, -4.02, -0.15], ["Ti", 4.04, -0.02, -0.15]], "0": [["O", -2.01, -0.02, 0.03], ["O", 2.03, 0.02, 0.02], ["O", 0.01, -2.04, 0.03], ["O", 0.0, 2.04, 0.03], ["O", 0.01, -0.01, -2.21], ["O", 0.0, 0.01, 2.28], ["Ba", 1.96, -1.97, 2.02], ["Ba", 1.96, 1.97, 2.03], ["Ba", -1.97, 1.98, 2.04], ["Ba", 1.97, 1.96, -2.08], ["Ba", -1.99, -1.98, 2.04], ["Ba", -1.99, -1.96, -2.06], ["Ba", -1.99, 1.97, -2.07], ["Ba", 1.98, -1.96, -2.08], ["Ti", 0.01, -4.01, -0.1], ["Ti", -0.04, 4.02, -0.11]], "-1, not settled": [["O", -2.02, -0.01, 0.02], ["O", 2.02, 0.02, 0.0], ["O", 0.0, 2.05, 0.03], ["O", 0.01, -2.06, 0.02], ["O", 0.0, -0.02, 2.37], ["O", 0.0, 0.0, -2.37], ["Ba", 1.96, -1.96, 2.02], ["Ba", 1.95, 1.98, 2.03], ["Ba", -1.96, 1.98, 2.04], ["Ba", -1.98, -1.97, 2.03], ["Ba", 1.95, 1.96, -2.08], ["Ba", -1.99, -1.96, -2.07], ["Ba", -1.98, 1.97, -2.08], ["Ba", 1.97, -1.96, -2.1], ["Ti", 0.01, -3.99, -0.11], ["Ti", 4.0, -0.01, -0.12]], "-2": [["O", -2.13, 0.01, 0.06], ["O", 2.13, 0.0, 0.04], ["O", 0.01, 2.14, 0.06], ["O", 0.01, -2.14, 0.04], ["O", 0.0, 0.0, -2.34], ["O", -0.01, -0.02, 2.36], ["Ba", 1.97, -1.97, 2.02], ["Ba", 1.96, 1.98, 2.03], ["Ba", 1.95, 1.96, -2.06], ["Ba", -1.96, 1.98, 2.04], ["Ba", -1.97, -1.98, 2.03], ["Ba", -1.96, 1.96, -2.07], ["Ba", -1.97, -1.96, -2.06], ["Ba", 1.96, -1.96, -2.07], ["Ti", -3.98, 0.0, -0.09], ["Ti", 3.99, -0.01, -0.11]], "-3": [["O", 2.23, 0.0, 0.18], ["O", -2.22, 0.03, 0.21], ["O", 0.0, -2.23, 0.17], ["O", 0.02, 2.24, 0.19], ["O", 0.01, 0.01, -2.26], ["O", -0.02, -0.02, 2.43], ["Ba", -1.97, -1.95, -1.96], ["Ba", -1.96, 1.95, -1.96], ["Ba", 1.96, 1.96, -1.96], ["Ba", 1.95, -1.96, -1.97], ["Ba", 1.94, -1.95, 2.08], ["Ba", 1.94, 1.96, 2.09], ["Ba", -1.94, 1.97, 2.1], ["Ba", -1.97, -1.97, 2.09], ["Ti", -4.0, 0.0, 0.0], ["Ti", 4.01, -0.02, -0.04]]}}}, "notes": {"on all the methods": ["By its imaginary polar vibration the perfect crystal would distort at 0 K, and these numbers are for the undistorted form.", "Charges from +1 to −3 were calculated, in a supercell of 60 atoms whose images lie 9.8 Å apart. There, at one mean-value k-point, away from Γ, VASP relaxed 60 defect structures with PBEsol, and then, with r²SCAN, the best at each charge that the defect held. A relaxation stops, often at its first step in the second functional, once it is predicted to gain under 4 meV more in the first or 8 meV in the second (16 after its first step), and that gain is counted. One that runs out of steps may have up to 50 meV left. The size correction (after Kumagai and Oba) uses a static permittivity taken as 21 to over 200 by axis. In our DFT code's perturbation theory with r²SCAN a polar vibration is imaginary, at 130i cm⁻¹, so the crystal has no static permittivity of its own, and that vibration is taken as real and very soft. Of the structures in PBEsol, 20 began from random distortions, at charges of +1, 0, −1, −2 and −3. Where PBEsol left other forms near the best there, the lowest few were relaxed in r²SCAN too. Next, two in PBEsol began from the best structure of a nearby charge. Last, at +1 and 0, 18 in PBEsol began with two of the host's O atoms joined. That stage found no clearly lower state that is counted. After all that, one more structure was supplied, since other runs of ours suggested a lower state or a further stable charge. At +1 there was one that we had relaxed from the same defect's structure in a like crystal. That one was relaxed in r²SCAN in the first supercell and, if it was sound there, in the larger one, which decides. At +1 it gave no clearly lower state that is counted in r²SCAN.", "Every value leaves out spin–orbit coupling, which in r²SCAN hardly changes the host's gap.", "The host was relaxed with its symmetry kept. On a coarser k-mesh that both codes took, VASP's gap with the supercell's PAW files differs from our DFT code's in HSE06 by −0.095 eV (−2.9%), and in DD-RSH-CAM by −0.104 eV (−2.4%). The conduction-band bottom is set by our DFT code's gap, so depths below it from VASP's cells would change by as much against VASP's own.", "DD-RSH-CAM's share of exact exchange comes from the electronic permittivity in r²SCAN, and wasn't made self-consistent. Fitted to the screening in the random-phase approximation on r²SCAN's bands, its inverse range is 1.45 Å⁻¹.", "The search can still miss a lower structure. In 91 settled defects of a random sample, twelve further random starting structures at each charge that they held lowered the least energy at some Fermi level by over 0.1 eV in 11, in r²SCAN's first supercell. The median of those falls was 0.4 eV (17% of the gap), and the largest 1.9 eV. Counting unstable charges too, 27 of 424 states fell by over 0.1 eV. This record's values include no such further random structures.", "To scale any error here, 0.1 eV is 3% of this crystal's gap in HSE06. The tests and other runs of ours that the methods' notes cite mostly used earlier builds of the programs."], "on r²SCAN": ["Aligned by the mean electrostatic potential, HSE06's valence-band top lies 0.73 eV below r²SCAN's, and its conduction-band bottom 0.40 eV above r²SCAN's, whose gap is 2.18 eV with the supercell's settings. Unless it is said below, a deep level stays put while those edges move, so its depth changes by that edge's shift.", "With r²SCAN, VASP also relaxed the states that are stable or nearly so in a larger supercell, of 130 atoms whose images lie 12.6 Å apart, and corrected them likewise. That changed their energies by +0.08 eV at +1, −0.03 eV at 0, −0.04 eV at −1, +0.04 eV at −2 and +0.06 eV at −3. The results include those changes, while the structures and the relaxation that follows a capture are the first cell's. Any other charge takes the change of the nearest one that was repeated. Counting from the valence-band top, the first cell alone gave (+1/0) at 0.78 eV; (0/−1) at 0.87 eV; (−1/−2) at 1.24 eV; (−2/−3) at 1.95 eV. A still larger cell might move (+1/0) by up to as much again, either way.", "At a charge of −3, it has 6 O at 2.23 to 2.43 Å, where Ti had 6 O at 1.82 to 2.29 Å. At a charge of −2, with one unpaired electron and 44% of the atoms' spin on one Ag, it has 6 O at 2.13 to 2.36 Å, where Ti had 6 O at 1.82 to 2.29 Å. At a charge of −1, it has 6 O at 2.02 to 2.37 Å, where Ti had 6 O at 1.82 to 2.29 Å. At a charge of 0, with one unpaired electron and 67% of the atoms' spin on one Ag and two O, it has 6 O at 2.01 to 2.28 Å, where Ti had 6 O at 1.82 to 2.29 Å. At a charge of +1, it has 6 O at 2.02 to 2.11 Å, where Ti had 6 O at 1.82 to 2.29 Å.", "The atoms then move, by 1.7 amu^½ Å in mass-weighted distance, and give 0.77 eV to phonons, so the emission peaks at 1.20 eV. Of that relaxation, 0.26 eV is the correction for the cell's size, mostly for the ions' polarisation beyond it. The motion and its forces are only those within the cell. By the forces that set off that motion, the phonons' mean energy is 76 meV, and so the Huang–Rhys factor is 10. That makes the band 0.57 eV wide at half its height in the cold, and 0.60 eV at 300 K. The two states' parabolas cross 0.47 eV up, which is the classical barrier to capture without light. Any error in HSE06's gap passes into these energies. Stiff modes rule the phonons' mean energy, so the Huang–Rhys factor is a lower bound. This isn't the light of a transition within Ag's own d or f shells, which wasn't calculated. The hole is taken from its band's edge, though by this method it first traps itself in this crystal, by perhaps 0.20 eV, which would lower the zero-phonon line by as much. In our tests of an earlier version of this method in GaN, emission peaks were 0.15 to 0.9 eV too low, or 4 to 26% of its gap.", "Where Ag has a partly filled d or f shell, its levels are less sure, since r²SCAN misplaces such a shell. The spin isn't settled, since in the first supercell, with two unpaired electrons the charge of −1 lies only about 0.07 eV higher than with none.", "O₂ is taken as no richer than at 1000 K and 1 bar, and all else is at 0 K. With the Fermi level less than 1.08 eV below the conduction-band bottom its energy is below zero, so it would form until it had pushed the Fermi level back.", "The level (+1/0) lies inside r²SCAN's own valence band, and would leave the gap if it moved with that edge to HSE06's. The charge 0 is stable by only 0.10 eV, which is within this method's error, so it may not be stable at all. In such a compound of Ti, HSE06's gap may be too wide as well as too narrow, and the levels' depths err with it. The edges' error also passes into the formation energies of charged states, and of those with a shallow or localised carrier.", "The chemical potentials rest on energies at 0 K in r²SCAN, by our DFT code, of the elements, the host and any competing phases, each relaxed within its symmetry and searched for lower magnetic states in small cells. Those phases were picked from lists of known and predicted crystals by earlier calculations and learned potentials' estimates, so one may have been missed. Unmeasured cells that seem to be only the host with a little of the guest weren't counted.", "Only the nearest neighbours are listed, so longer bonds may be left out."], "on HSE06": ["Our DFT code then relaxed the perfect cell and seven of the defect's structures in HSE06, on the same lattice. The perfect cell's atoms moved by up to 0.03 Å, which gained 0.16 eV, and the defect's structures were given the same moves beforehand. The valence-band top and the gap of 3.35 eV are HSE06's by our DFT code for the crystal's own cell, whose atoms were relaxed likewise, but on a k-mesh and with its symmetry kept. That widened the gap by 0.04 eV.", "At each structure's end our DFT code searched for a lower electronic state, with the net spin free. The atoms were held in that search, so it can miss a state that is lower only once they have moved. For the states that count it found none more than 0.03 eV lower.", "Last, this hybrid relaxed the defect straight from each supplied structure. At +1 that gave the state that counts, whose gain on relaxing is from there.", "With r²SCAN, VASP also relaxed the states that are stable or nearly so in a larger supercell, of 130 atoms whose images lie 12.6 Å apart, and corrected them likewise. That changed their energies by +0.08 eV at +1, −0.03 eV at 0, −0.04 eV at −1, +0.04 eV at −2 and +0.06 eV at −3. HSE06 wasn't run in that cell, and its energies at those charges are given the same changes. A still larger cell might move a level by up to as much again, either way. Any other charge takes the change of the nearest one that was repeated. But the hybrid's state takes +0.10 eV at +1 instead, which is r²SCAN's change for another of its structures or spins.", "As the Fermi level rises through the gap, the defect's charge goes from +1 to −1, then −2, then −3. (+1/−1) lies 0.57 eV above the valence-band top and 2.78 eV below the conduction-band bottom. It takes more than one electron at once (negative U), and there the charge 0 lies 0.13 eV higher. (−1/−2) lies 0.97 eV above the valence-band top and 2.37 eV below the conduction-band bottom. (−2/−3) lies 1.58 eV above the valence-band top and 1.76 eV below the conduction-band bottom.", "At a charge of −3, it has 6 O at 2.25 to 2.44 Å, where Ti had 6 O at 1.77 to 2.34 Å. At a charge of −2, with one unpaired electron and 50% of the atoms' spin on one Ag, it has 6 O at 2.13 to 2.37 Å, where Ti had 6 O at 1.77 to 2.34 Å. At a charge of −1, it has 6 O at 2.01 to 2.40 Å, where Ti had 6 O at 1.77 to 2.34 Å. At a charge of +1, it has 5 O at 1.96 to 2.38 Å, where Ti had 5 O at 1.77 to 2.00 Å (of which 1 O is now 2.79 Å away), and lies 0.3 Å off the site, and one O atom has moved 1.3 Å away from the defect's site, and two O have formed a bond of 1.45 Å.", "The defect's own relaxation in HSE06 gained 0.18 eV at +1, 0.05 eV at 0, 0.10 eV at −1, 0.06 eV at −2 and 0.12 eV at −3.", "At a charge of −2 the defect can capture an electron from the conduction-band bottom, which frees 1.76 eV. The atoms then move, by 1.8 amu^½ Å in mass-weighted distance, and give 1.10 eV to phonons, so the emission peaks at 0.67 eV. Of that relaxation, 0.42 eV is the correction for the cell's size, mostly for the ions' polarisation beyond it. The motion and its forces are only those within the cell. By the forces that set off that motion, the phonons' mean energy is 82 meV, and so the Huang–Rhys factor is 13. That makes the band 0.71 eV wide at half its height in the cold, and 0.74 eV at 300 K. The two states' parabolas cross 0.10 eV up, which is the classical barrier to capture without light. Any error in HSE06's gap passes into these energies. Stiff modes rule the phonons' mean energy, so the Huang–Rhys factor is a lower bound. This isn't the light of a transition within Ag's own d or f shells, which wasn't calculated. By these energies so much of what the capture frees goes to phonons that it would hardly give light, so its peak and width are only for information. This hybrid's light, as it's calculated here, wasn't checked against measurement.", "Where Ag has a partly filled d or f shell, its levels are less sure, since its starting structures and spins come mostly from semilocal functionals, and a hybrid too can misplace such a shell.", "In such a compound of Ti, HSE06's gap may be too wide as well as too narrow, and the levels' depths err with it.", "The search didn't go past a charge of +1, at which two O are bonded to each other. Such a state can often take a further hole, so a higher charge may be stable.", "Only the nearest neighbours are listed, so longer bonds may be left out."], "on DD-RSH-CAM": ["Our DFT code then relaxed the perfect cell and seven of the defect's structures in DD-RSH-CAM, on the same lattice. The perfect cell's atoms moved by up to 0.04 Å, which gained 0.24 eV, and the defect's structures were given the same moves beforehand. The valence-band top and the gap of 4.31 eV are DD-RSH-CAM's by our DFT code for the crystal's own cell, whose atoms were relaxed likewise, but on a k-mesh and with its symmetry kept. That widened the gap by 0.05 eV. DD-RSH-CAM's share of exact exchange falls from 100% at short range to 18% at long range, which is the inverse of the crystal's electronic permittivity, and is half way between at 0.3 Å. Where a band edge is made of d levels whose shell isn't full, DD-RSH-CAM's gap can be far too wide: by 1 to 3 eV in the monoxides from MnO to NiO (Liu et al., 2020, J. Phys.: Condens. Matter 32, 015502). In our tests it is 0.7 eV too wide in TiO₂, whose shell is empty, and in LiCoO₂, whose cobalt has no moment, it is 6.5 eV where HSE06 gives 4.2.", "At each structure's end our DFT code searched for a lower electronic state, with the net spin free. The atoms were held in that search, so it can miss a state that is lower only once they have moved. For the states that count it found none more than 0.03 eV lower.", "Last, this hybrid relaxed the defect straight from each supplied structure. At +1 that gave the state that counts, whose gain on relaxing is from there.", "With r²SCAN, VASP also relaxed the states that are stable or nearly so in a larger supercell, of 130 atoms whose images lie 12.6 Å apart, and corrected them likewise. That changed their energies by +0.08 eV at +1, −0.03 eV at 0, −0.04 eV at −1, +0.04 eV at −2 and +0.06 eV at −3. DD-RSH-CAM wasn't run in that cell, and its energies at those charges are given the same changes. A still larger cell might move a level by up to as much again, either way. Any other charge takes the change of the nearest one that was repeated. But the hybrid's state takes +0.10 eV at +1 instead, which is r²SCAN's change for another of its structures or spins.", "Its levels in DD-RSH-CAM aren't settled, since the perfect crystal itself gains 0.10 eV in that hybrid, on r²SCAN's lattice, by the distortion that the defect sets off.", "That puts (+1/0) 2.64 eV, (0/−1) 2.45 eV, (−1/−2) 1.99 eV and (−2/−3) 1.33 eV below HSE06's conduction-band bottom.", "These further numbers aren't settled. By DD-RSH-CAM's own states, at +1, 0, −1, −2 and −3, (+1/−2) lies 1.13 eV above the valence-band top, and (−2/−3) lies 1.91 eV above the valence-band top."]}, "run_times": ["HSE06 single point, with a search for lower states, in our DFT code, 2 runs (60 atoms): 165 to 219 s each on 8 vCPUs (AMD EPYC, Intel Xeon).", "HSE06 relaxation, with a search for lower states, in our DFT code, 7 runs (60 atoms): 163 to 751 s each on 8 vCPUs (AMD EPYC).", "HSE06 band edges of the host in our DFT code (5 atoms): 8 s on 16 vCPUs (AMD EPYC).", "HSE06 relaxation of the host's own cell in our DFT code (5 atoms): 14 s on 8 vCPUs (AMD EPYC).", "HSE06 band edges of the host in our DFT code (5 atoms): 40 s on 8 vCPUs (Intel Xeon).", "DD-RSH-CAM single point, with a search for lower states, in our DFT code (60 atoms): 339 s on 8 vCPUs (AMD EPYC).", "DD-RSH-CAM relaxation, with a search for lower states, in our DFT code, 8 runs (60 atoms): 299 to 3,706 s each on 8 vCPUs (AMD EPYC, Intel Xeon).", "DD-RSH-CAM band edges of the host in our DFT code (5 atoms): 9 s on 16 vCPUs (AMD EPYC).", "DD-RSH-CAM relaxation of the host's own cell in our DFT code (5 atoms): 21 s on 8 vCPUs (AMD EPYC).", "DD-RSH-CAM band edges of the host in our DFT code (5 atoms): 21 s on 8 vCPUs (AMD EPYC).", "HSE06 relaxation, with a search for lower states, in our DFT code (60 atoms): 21 s on one H100.", "DD-RSH-CAM relaxation, with a search for lower states, in our DFT code (60 atoms): 36 s on one H100.", "HSE06 single point of a reference in our DFT code, 2 runs (1 to 2 atoms): 16 to 37 s each on 8 vCPUs (AMD EPYC).", "r²SCAN single point, with a search for lower states, in our DFT code, 6 runs (60 atoms): 29 to 174 s each on 8 vCPUs (AMD EPYC, Intel Xeon).", "r²SCAN single point of a reference in our DFT code, 2 runs (1 to 2 atoms): 4 to 6 s each on 8 vCPUs (AMD EPYC).", "G₀W₀ of the host in our DFT code (5 atoms): 9 s on 16 vCPUs (AMD EPYC).", "G₀W₀ of a doped supercell in our DFT code, 3 runs (60 atoms): 36 to 105 s each on 16 vCPUs (AMD EPYC, Intel Xeon)."]}